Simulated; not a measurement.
{"material": "amorphous SiO₂/largely crystalline HfO₂ with an oxide layer of 75% La and 25% Tc", "family": "dipole layers between amorphous silica and largely crystalline hafnia", "design": {"dopant": "La", "codopant": "Tc", "share": 25}, "added_cations_1e14_per_cm2": {"La": 5.44, "Tc": 1.81}, "method": "Learned potentials made this structure. NEP89 quenched the two films, and PET-MAD relaxed them, and then, with every mass set to 25 u, melted the middle of the stack at 5000 K, held it at 3200 K for 4.5 ps, cooled it to 1400 K in 9 ps and then to 100 K, and relaxed it. r²SCAN at 500 eV (PAW, Γ point, dipole correction) then relaxed it for up to 12 steps, towards 0.12 eV/Å. Atoms tagged 0 stayed where the potentials put them, and those tagged 2 moved as one body. The undoped stacks' and crystalline oxides' values were calculated beforehand in the DFT code, with the same PAW files. A threshold shift is the vacuum step of a blank, which is the same stack with a layer of HfO₂, less this stack's. In trials with Tc alone, no chain of bonds joined the silica to the hafnia in 8 of 11 cells. The shift of such a cell is that of two separate faces with the oxide between them, and not of a bonded gate stack.", "check_against_measurements": "This method missed its check: for six elements, differences between mean shifts were 0.32 V off, where 0.25 was allowed and predicting no change gives 0.44. That supports a large change's direction, and not its size. The other quantities are unchecked. No measured shift was compared for Tc.", "limits": "There is no silicon channel, gate metal or fixed charge, and the layer was put at the interface by hand. The potentials have no explicit long-range electrostatics. PET-MAD's energies favour large dipoles more than r²SCAN's do, so it probably exaggerates differences between layers. The slab's free faces can set its gap. The melt's height is fixed by an assumed volume for each oxide, which the added thickness mostly repeats.", "note": "This is one small glass. Its step scatters from glass to glass by 0.6 to 1.2 V, depending on the layer, so only the mean of many is a prediction. A state's shares are as the DFT code divides it among the atoms, and another division would give other shares.", "zero_of_the_shifts": "The blank only adds HfO₂ to HfO₂, which should shift nothing, yet its vacuum step lies 0.26 ± 0.05 V from that of the stack with no layer, for an unknown cause. So the zero of these shifts is unsure by about that much, and those from the blank were mostly more negative than the measured ones.", "threshold_shift_of_all_cells_V": {"mean": -0.511, "standard_error": 0.071, "cells": 113, "mean_from_the_stack_with_no_layer": -0.247}, "r2SCAN": {"vacuum_step_hafnia_less_silica_eV": -0.244, "slab_gap_eV": 0.361, "highest_filled_state_shares": {"Si": 0.01, "O": 0.94, "Hf": 0.01, "La": 0.04, "Tc": 0.0}, "lowest_empty_state_shares": {"Si": 0.01, "O": 0.5, "Hf": 0.0, "La": 0.02, "Tc": 0.48}, "threshold_shift_V": -1.129, "largest_force_left_eV_per_angstrom": 1.443, "dopants": {"La": {"effective_coordination_number": 5.35, "oxygen_bond_angstrom": 2.421, "share_of_its_oxygens_on_Si": 0.26, "share_of_its_oxygens_on_Hf": 0.39}, "Tc": {"effective_coordination_number": 4.07, "oxygen_bond_angstrom": 1.735, "share_of_its_oxygens_on_Si": 0.11, "share_of_its_oxygens_on_Hf": 0.33}}, "Si_O_Si_bridges": 45, "oxygens_on_one_Si": 6, "O_O_bonds": 0}, "structure_from_the_learned_potentials": {"cell_angstrom": [10.5, 10.5, 30.0], "elements": "Si Si Si O Si O Si O O O O Si Si Si Si O O Si O Si Si O O Si O Si O O Si O O Si O Si O Si Si O Si Si Si O O O O O O O O Si O O O O Si O O O O O O O O O O O O O O O O O O Hf Hf O O O O O O O O O Hf O O O O O O O O Hf O O O Hf O Hf O O Hf O Hf Hf Hf O O O Hf O O Hf Hf O O Hf O O Hf Hf O O O Hf Hf O O Hf Hf O Hf O O O O Hf Hf O O Hf O O La O O O O La La O O Tc O O O O La O O O La O Tc La O O", "tags": "101111000111011101011101101001101000010001110000010101001001000001010111211112112111222122212111221211221122222222112222112121111211212112121221111111111111111111111111", "positions_angstrom": [[6.013, 6.442, 12.929], [4.583, 10.281, 6.067], [4.579, 6.186, 10.393], [2.619, 1.118, 12.338], [0.34, 8.988, 11.731], [8.108, 3.964, 10.066], [7.96, 3.932, 8.452], [3.571, 0.845, 5.309], [2.392, 4.998, 7.571], [2.523, 3.493, 13.372], [5.743, 6.939, 9.568], [8.334, 5.167, 11.152], [2.43, 1.911, 5.826], [5.739, 0.622, 11.94], [4.607, 3.103, 10.362], [2.956, 0.638, 9.748], [4.439, 0.126, 7.67], [2.19, 2.666, 12.055], [9.932, 1.533, 7.325], [9.888, 3.14, 12.673], [8.724, 0.739, 11.334], [4.646, 6.716, 11.932], [4.771, 2.489, 8.847], [2.996, 10.49, 11.232], [5.05, 4.631, 10.385], [3.667, 1.329, 8.471], [3.133, 6.41, 9.713], [2.744, 3.464, 5.397], [8.448, 7.494, 6.623], [7.841, 5.362, 17.837], [4.563, 10.09, 11.506], [3.612, 7.319, 6.354], [0.261, 8.031, 13.001], [7.721, 10.218, 5.885], [0.664, 5.128, 5.705], [2.115, 6.365, 8.402], [6.062, 6.389, 8.092], [10.304, 3.019, 14.208], [2.249, 4.91, 5.946], [8.604, 1.15, 8.179], [9.87, 1.815, 5.721], [3.042, 3.184, 10.773], [10.33, 8.472, 10.277], [8.799, 6.413, 10.217], [9.361, 3.34, 5.384], [0.924, 1.578, 5.256], [7.606, 2.42, 7.994], [9.434, 7.773, 7.901], [8.337, 8.736, 5.583], [9.894, 7.239, 9.362], [4.711, 6.505, 7.232], [5.416, 2.123, 11.392], [7.852, 10.403, 7.498], [8.706, 2.107, 12.203], [9.651, 4.77, 6.127], [9.295, 4.494, 7.7], [0.669, 6.298, 9.068], [6.132, 10.405, 5.54], [3.072, 6.178, 5.297], [9.42, 4.655, 12.241], [4.128, 8.732, 5.767], [7.008, 7.414, 7.317], [8.808, 6.131, 5.793], [6.715, 4.896, 8.082], [2.352, 7.602, 7.363], [2.147, 7.221, 15.284], [8.712, 0.802, 5.142], [1.939, 9.312, 11.434], [2.51, 1.845, 7.453], [8.955, 0.906, 9.733], [7.01, 5.559, 11.985], [0.633, 2.77, 11.669], [8.644, 1.763, 24.785], [3.086, 7.044, 20.697], [8.349, 10.489, 20.755], [4.173, 7.528, 19.061], [4.455, 3.386, 19.148], [8.614, 3.514, 22.83], [1.972, 5.27, 20.975], [9.765, 1.782, 21.095], [0.96, 8.749, 24.858], [4.486, 8.774, 21.247], [4.532, 5.329, 20.928], [1.65, 6.887, 19.061], [4.769, 5.252, 23.315], [8.648, 8.756, 24.794], [8.611, 0.003, 22.838], [5.258, 5.694, 17.376], [5.888, 3.505, 23.018], [3.398, 1.756, 24.797], [8.617, 7.014, 22.829], [4.512, 1.774, 21.211], [0.644, 7.008, 23.029], [3.109, 3.536, 20.655], [3.713, 1.115, 15.612], [9.753, 5.18, 21.214], [3.4, 8.747, 24.785], [7.358, 7.005, 24.411], [2.016, 1.801, 20.876], [10.024, 5.26, 23.316], [6.926, 3.324, 19.122], [4.446, 0.052, 19.244], [7.353, 3.509, 24.411], [3.365, 6.985, 22.837], [8.26, 7.029, 20.701], [3.01, 0.002, 20.695], [10.024, 8.755, 23.328], [3.359, 0.008, 22.84], [3.36, 3.496, 22.831], [3.398, 5.243, 24.791], [10.025, 1.757, 23.323], [0.958, 1.758, 24.853], [0.955, 5.257, 24.849], [7.356, 0.007, 24.419], [5.687, 8.834, 19.628], [7.272, 5.217, 20.799], [0.636, 3.507, 23.032], [2.109, 0.003, 24.428], [6.209, 8.753, 24.842], [0.638, 0.004, 23.045], [8.338, 3.459, 20.691], [5.847, 5.105, 19.222], [6.203, 5.256, 24.84], [5.257, 5.684, 14.166], [8.645, 5.264, 24.782], [0.443, 5.236, 19.59], [5.717, 1.717, 19.604], [6.759, 7.654, 13.625], [7.193, 1.701, 21.017], [2.108, 6.999, 24.422], [0.459, 8.729, 19.323], [6.751, 7.142, 19.226], [4.768, 1.757, 23.321], [9.62, 0.009, 19.199], [6.206, 1.762, 24.844], [1.948, 8.707, 20.878], [6.971, 10.494, 19.044], [4.776, 8.751, 23.318], [0.554, 1.78, 19.338], [5.884, 0.006, 23.034], [9.729, 8.791, 21.125], [2.108, 3.503, 24.42], [5.89, 7.001, 23.02], [1.624, 10.5, 19.195], [3.034, 6.323, 17.2], [5.687, 0.632, 13.606], [9.61, 3.594, 19.102], [0.328, 1.623, 17.311], [0.174, 8.868, 17.3], [2.934, 5.742, 13.754], [1.593, 2.73, 15.659], [2.714, 4.59, 15.78], [8.56, 2.988, 16.52], [5.201, 0.341, 15.326], [7.18, 8.817, 21.046], [1.678, 3.581, 19.105], [9.662, 6.95, 19.285], [6.405, 1.055, 16.298], [6.679, 7.016, 15.882], [0.202, 5.041, 17.189], [8.276, 8.679, 15.975], [5.064, 9.193, 15.782], [8.932, 0.098, 17.045], [8.768, 5.569, 15.439], [9.015, 4.566, 16.885], [10.364, 7.699, 15.279], [7.205, 0.135, 11.519], [9.901, 10.318, 11.958]]}, "structure_after_r2SCAN": {"cell_angstrom": [10.5, 10.5, 30.0], "elements": "Si Si Si O Si O Si O O O O Si Si Si Si O O Si O Si Si O O Si O Si O O Si O O Si O Si O Si Si O Si Si Si O O O O O O O O Si O O O O Si O O O O O O O O O O O O O O O O O O Hf Hf O O O O O O O O O Hf O O O O O O O O Hf O O O Hf O Hf O O Hf O Hf Hf Hf O O O Hf O O Hf Hf O O Hf O O Hf Hf O O O Hf Hf O O Hf Hf O Hf O O O O Hf Hf O O Hf O O La O O O O La La O O Tc O O O O La O O O La O Tc La O O", "tags": "101111000111011101011101101001101000010001110000010101001001000001010111211112112111222122212111221211221122222222112222112121111211212112121221111111111111111111111111", "positions_angstrom": [[5.942, 6.863, 12.813], [4.583, 10.281, 6.067], [4.559, 6.316, 10.341], [2.51, 1.658, 12.31], [0.306, 9.066, 11.724], [8.04, 4.06, 10.076], [7.96, 3.932, 8.452], [3.571, 0.845, 5.309], [2.392, 4.998, 7.571], [2.243, 4.275, 12.857], [5.756, 7.015, 9.528], [8.209, 5.278, 11.176], [2.43, 1.911, 5.826], [5.677, 0.878, 11.92], [4.483, 3.253, 10.26], [3.015, 0.716, 9.811], [4.439, 0.126, 7.67], [1.991, 3.141, 11.771], [9.932, 1.533, 7.325], [9.723, 3.149, 12.585], [8.585, 0.715, 11.278], [4.585, 7.02, 11.782], [4.771, 2.489, 8.847], [2.895, 10.863, 11.387], [4.991, 4.757, 10.354], [3.667, 1.329, 8.471], [3.102, 6.507, 9.697], [2.744, 3.464, 5.397], [8.448, 7.494, 6.623], [8.023, 7.108, 17.37], [4.392, 10.393, 11.886], [3.612, 7.319, 6.354], [0.478, 8.074, 12.966], [7.721, 10.218, 5.885], [0.664, 5.128, 5.705], [2.115, 6.365, 8.402], [6.062, 6.389, 8.092], [10.159, 2.921, 14.104], [2.249, 4.91, 5.946], [8.604, 1.15, 8.179], [9.87, 1.815, 5.721], [2.87, 3.377, 10.43], [10.474, 8.481, 10.247], [8.818, 6.491, 10.265], [9.361, 3.34, 5.384], [0.924, 1.578, 5.256], [7.606, 2.42, 7.994], [9.434, 7.773, 7.901], [8.337, 8.736, 5.583], [9.924, 7.256, 9.366], [4.711, 6.505, 7.232], [5.245, 2.351, 11.398], [7.852, 10.403, 7.498], [8.569, 2.08, 12.138], [9.651, 4.77, 6.127], [9.295, 4.494, 7.7], [0.658, 6.269, 9.046], [6.132, 10.405, 5.54], [3.072, 6.178, 5.297], [9.19, 4.664, 12.312], [4.128, 8.732, 5.767], [7.008, 7.414, 7.317], [8.808, 6.131, 5.793], [6.715, 4.896, 8.082], [2.352, 7.602, 7.363], [2.409, 8.217, 15.118], [8.712, 0.802, 5.142], [1.807, 9.726, 11.58], [2.51, 1.845, 7.453], [8.984, 0.883, 9.715], [6.902, 5.792, 11.98], [0.415, 2.927, 11.486], [8.782, 3.72, 24.265], [3.24, 8.932, 20.194], [8.511, 12.438, 20.196], [4.591, 8.988, 18.732], [4.487, 5.403, 18.617], [8.752, 5.47, 22.311], [2.112, 7.218, 20.484], [9.879, 3.735, 20.545], [1.098, 10.706, 24.339], [4.63, 10.734, 20.677], [4.673, 7.176, 20.598], [1.894, 8.786, 18.48], [4.907, 7.208, 22.795], [8.786, 10.712, 24.275], [8.75, 1.959, 22.319], [5.499, 7.347, 16.898], [6.027, 5.461, 22.499], [3.537, 3.712, 24.277], [8.755, 8.97, 22.31], [4.643, 3.71, 20.662], [0.782, 8.964, 22.51], [3.225, 5.454, 20.206], [3.99, 2.063, 15.259], [9.895, 7.165, 20.667], [3.538, 10.703, 24.265], [7.496, 8.961, 23.891], [2.137, 3.719, 20.391], [10.162, 7.216, 22.796], [6.963, 5.354, 18.781], [4.602, 1.953, 18.672], [7.491, 5.466, 23.891], [3.503, 8.941, 22.317], [8.494, 9.024, 20.17], [3.203, 1.945, 20.162], [10.162, 10.711, 22.808], [3.497, 1.965, 22.32], [3.498, 5.452, 22.311], [3.536, 7.199, 24.271], [10.163, 3.713, 22.803], [1.096, 3.714, 24.334], [1.093, 7.214, 24.329], [7.494, 1.963, 23.899], [5.878, 10.717, 19.082], [7.434, 7.256, 20.355], [0.775, 5.463, 22.513], [2.247, 1.959, 23.909], [6.347, 10.709, 24.323], [0.776, 1.961, 22.525], [8.428, 5.434, 20.218], [5.957, 7.252, 18.894], [6.342, 7.212, 24.32], [5.122, 6.418, 14.119], [8.783, 7.22, 24.262], [0.608, 7.235, 19.077], [5.884, 3.672, 19.105], [6.737, 8.21, 13.118], [7.336, 3.635, 20.522], [2.246, 8.955, 23.902], [0.692, 10.682, 18.796], [7.082, 9.113, 18.623], [4.906, 3.713, 22.801], [9.791, 1.896, 18.616], [6.344, 3.718, 24.324], [2.128, 10.649, 20.296], [7.105, 12.452, 18.574], [4.914, 10.707, 22.798], [0.683, 3.696, 18.872], [6.022, 1.962, 22.515], [9.902, 10.746, 20.595], [2.246, 5.459, 23.9], [6.028, 8.958, 22.5], [1.824, 12.48, 18.644], [3.226, 6.977, 16.884], [6.058, 1.113, 13.568], [9.704, 5.537, 18.563], [0.44, 3.609, 16.858], [0.53, 10.855, 16.712], [2.636, 6.722, 13.434], [1.843, 3.352, 15.069], [2.505, 5.442, 15.332], [8.477, 4.585, 16.363], [5.552, 1.42, 15.256], [7.33, 10.757, 20.505], [1.796, 5.538, 18.642], [9.879, 8.956, 18.707], [6.631, 2.491, 15.952], [6.917, 8.378, 15.414], [0.337, 6.987, 16.87], [8.521, 10.147, 15.547], [5.52, 10.475, 16.149], [9.25, 1.817, 16.298], [9.057, 6.892, 15.061], [9.202, 6.118, 16.636], [10.711, 9.005, 15.383], [7.004, 0.256, 11.276], [9.636, 10.199, 11.977]]}, "run_times": ["melt and quench of 2 cells with the learned potential PET-MAD, 64 runs (168 atoms): 2,134 to 11,784 s each on 4 vCPUs (AMD EPYC, Intel Xeon).", "r²SCAN relaxation, 128 runs (168 atoms): 155 to 1,141 s each on 16 vCPUs (AMD EPYC, Intel Xeon).", "HSE06 single point, 4 runs (168 atoms): 984 to 2,833 s each on 16 vCPUs (AMD EPYC, Intel Xeon)."]}